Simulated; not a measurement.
{"formula": "Ag2OF3", "space_group": "P-1", "property": "relaxed structure and formation energy", "method": {"name": "r²SCAN+rVV10", "program": "dft", "known_error": "On layered crystals in our tests, it missed measured formation enthalpies by 0.08 eV per atom and volumes by 1.9% on average; but in 131 F-rich crystals, r²SCAN+rVV10, mostly without a U, made every volume smaller than the measured one, by 6% on average. Its competing phases and elements may have used one too. Put on one zero, their energies agreed within 0.13 meV per atom in nine of ten, but about one magnetic run in fifty ended in another state."}, "notes": ["The hull is built from a list of measured and predicted phases of these elements, in the same method. Most of those were relaxed by a learned potential and then loosely by DFT, which in a few left the potential's cell as it was.", "In our tests the cohesive energies of 22 transition metals missed by 0.4 eV per atom on average, and a compound carries its elements' errors in proportion.", "A label such as Ag1 counts that element's sites, in the structure's order.", "The formation energy is relative to fcc Ag, O₂ molecules and F₂ molecules.", "Its gap is called direct or indirect in the zone of the magnetic cell, which is twice as large as the crystal's primitive cell and folds its bands.", "Without a U, the gap in r²SCAN+rVV10 of a compound with moments on an open d shell can be several times too narrow.", "r²SCAN+rVV10 can choose the wrong magnetic order, or give one to a crystal that really has none."], "caution": "Some of these results are doubtful; see the notes after them.", "structure": {"cell": {"a": 4.157, "b": 6.611, "c": 6.631, "alpha": 110.39, "beta": 102.48, "gamma": 93.69}, "sites": [["Ag", "2i", 0.3666, 0.1317, 0.1747], ["Ag", "2i", 0.0621, 0.4214, 0.756], ["O", "2i", 0.3991, 0.9836, 0.5505], ["F", "2i", 0.0436, 0.1686, 0.8743], ["F", "2i", 0.4336, 0.5607, 0.2346], ["F", "2i", 0.0761, 0.7016, 0.6779]], "relaxed_in": "r²SCAN+rVV10", "before_relaxation": {"source": "a calculated one from the Alexandria database", "space_group": "P-1", "cell": {"a": 4.43, "b": 7.237, "c": 8.023, "alpha": 106.71, "beta": 91.21, "gamma": 107.72}, "sites": [["Ag", "2i", 0.1206, 0.2058, 0.1815], ["Ag", "2i", 0.1881, 0.4118, 0.8115], ["O", "2i", 0.4541, 0.9111, 0.5013], ["F", "2i", 0.0413, 0.1114, 0.8308], ["F", "2i", 0.2888, 0.5415, 0.1801], ["F", "2i", 0.3447, 0.7259, 0.7942]]}}, "values": {"formation_energy_eV_per_atom": -1.039, "energy_above_hull_meV_per_atom": 43, "cohesive_energy_eV_per_atom": 3.01, "band_gap_eV": 0.35, "gap_is_direct": false, "least_direct_gap_eV": 0.41, "density_g_per_cm3": 5.82, "volume_Å3_per_atom": 13.74, "magnetic_order": "antiferromagnetic", "kind_of_order_is_decided_in_this_method": true, "net_moment_μB_per_formula_unit": 0.0, "dimensions_of_bonding": 3, "is_polar": false, "nearest_neighbours_Å": {"O–O": 1.23, "Ag–F": 2.08}, "neighbours": {"Ag1": "5 F (4 at 2.25 to 2.42 and 1 at 2.71 Å), 1 O at 2.27 Å and 1 Ag at 2.86 Å [1 more O at 2.96 Å]", "Ag2": "5 F (3 at 2.08, 1 at 2.09 and 1 at 2.62 Å) [distorted AgF₅ square pyramid; 1 more F at 2.99 Å]", "O": "1 O at 1.23 Å and 1 Ag at 2.27 Å (O–O–Ag 112°)", "F1": "3 Ag (1 at 2.08, 1 at 2.25 and 1 at 2.41 Å)", "F2": "3 Ag (2 at 2.08 and 1 at 2.71 Å, the nearest two 174° apart)", "F3": "4 Ag at 2.09 to 2.62 Å"}, "lowest_mixture_of_other_formulas": [{"formula": "Ag3F4", "space_group": "I-42d", "share_of_atoms": 0.583, "formation_energy_eV_per_atom": -1.259, "structure_is_by_analogy": true}, {"formula": "AgF2", "space_group": "Pbca", "share_of_atoms": 0.25, "formation_energy_eV_per_atom": -1.343, "structure_is_from": "the Materials Project"}, {"formula": "O2", "space_group": "C2/m", "share_of_atoms": 0.167, "formation_energy_eV_per_atom": -0.068, "structure_is_from": "the Materials Project"}], "energy_above_that_mixture_meV_per_atom": 43}, "notes_on_the_results": {"notes": ["DFT reaches this structure both by itself and after a learned potential has taken the relaxation's first steps. No distortion of lower symmetry was looked for, except any that an order of spins or orbitals brings, so the crystal may be unstable against one.", "The crystal's relaxation moved far from the starting structure.", "Through its 1 O and 5 F, Ag1 shares edges with 3 Ag, and corners with 6 Ag (Ag–F–Ag 108 to 136°). Through its 5 F, Ag2 shares edges with 3 Ag, and corners with 6 Ag (Ag–F–Ag 108 to 174°).", "The crystal's strongest bonds, judged by their lengths, formed layers before its relaxation, and now form a three-dimensional network. A bond that joins them, Ag–F, has shortened from 2.69 to 2.25 Å.", "Another structure of this formula, one from Alexandria in space group P-1 too, lies 1 meV per atom above the crystal, which counts as a tie, and has nearly the same volume."]}, "run_times": {"relaxation_and_ground_state": ["The learned potential PET-MAD, first guess at the structure, which DFT may not use (12 atoms): 29 s on 4 vCPUs (AMD EPYC).", "r²SCAN+rVV10 single point, 75 runs: from 8 s (12 atoms, 60 k-points, spin-polarised) to 70 s (24 atoms, 336 k-points, spin-polarised) on 16 vCPUs (AMD EPYC), summing to 27 min.", "r²SCAN+rVV10 relaxation, 12 runs (spin-polarised): from 12 s (12 atoms, 112 k-points, 2 steps) to 1.8 min (24 atoms, 64 k-points, 15 steps) on 16 vCPUs (AMD EPYC), summing to 8.4 min.", "r²SCAN+rVV10 single point, 10 runs (spin-polarised, light settings): from 46 s (12 atoms, 200 k-points) to 5.0 min (24 atoms, 96 k-points) on 16 vCPUs (AMD EPYC), summing to 15 min.", "r²SCAN+rVV10 single point with band energies, 3 runs (24 atoms, 294 k-points, spin-polarised): from 53 s (bands at 15 k-points) to 82 s (bands at 67 k-points) on 16 vCPUs (AMD EPYC), summing to 3.5 min.", "Together these used 14 vCPU-hours."]}}